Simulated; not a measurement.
{"formula": "CsDyZnTe3", "space_group": "Cmcm", "property": "the gap in a hybrid that is tuned to an exact condition in this crystal", "method": {"name": "an optimally tuned hybrid, starting from the crystal as relaxed in r²SCAN+rVV10", "program": "Our DFT code; Quantum ESPRESSO 7.5 and the patched development version 8.0dev_s227 for the tuning; Wannier90 4.0.3", "run_in": "an optimally tuned hybrid", "in_general": "It is a PBE-based variant of Wing et al.'s hybrid (arXiv:2012.03278). Exact exchange has a share 1/ε∞ at long range. At short range it is tuned until removing an electron from a valence Wannier function costs its level's depth. Elements beyond Ni bring spin–orbit coupling. On 16 simple solids' measured cells, ours missed measured gaps by 0.13 eV on average, 0.4 at worst, allowing for omitted zero-point motion. Quantum ESPRESSO gives the energies, Wannier90 the function, pydefect the images' term and our DFT code the bands. Our own scripts find the share and the function's level and spread, and take spin–orbit coupling and off-mesh edges from a simpler hybrid.", "caveats": ["With r²SCAN's permittivity in place of a hybrid's, this version's gaps lay 0.1 eV under the published method's on average in 16 solids, and 0.3 eV under at most.", "Our PAW files hold the 4f electrons of Dy in the core, as those of a trivalent ion, so its 4f moments and levels are left out unless a method treats that shell by name."]}, "notes": ["The crystal as relaxed in r²SCAN+rVV10 was calculated, with no atom moved, in a hybrid based on PBE whose share of exact exchange changes smoothly with the distance between electrons, from one value to another, and is half-way at 1.3 Å. That distance, set by a range parameter of 0.2 per bohr, is held fixed. Quantum ESPRESSO and Wannier90 tuned the share, and our DFT code gave the bands.", "The share at short range was tuned on a Wannier function of the topmost isolated valence bands (9 per formula unit), the one whose mean level was highest in a first trial. Its centre is at Te, and its spread is 3.24 Å².", "The 4f electrons of Dy are held in the core, so this is the gap between the other bands, and any 4f level inside it is missed. The hybrid's stated error wasn't measured on such crystals.", "Our DFT code can't include spin–orbit coupling with that core, and with Te present the coupling may narrow the gap, by anything from next to nothing to some tenths of an eV or more."], "values": {"band_gap_by_the_optimally_tuned_hybrid_in_eV": 2.61, "excess_of_the_least_direct_gap_over_the_band_gap_by_the_optimally_tuned_hybrid_in_eV": 0.05, "tuned_share_of_exact_exchange_at_short_range_in_%": 37.8, "spread_of_the_Wannier_function_that_it's_tuned_on_in_Å²": 3.24}, "structure": {"cell": {"a": 4.376, "b": 16.74, "c": 11.604}, "sites": [["Cs", "4c", 0, 0.2556, 0.25], ["Dy", "4a", 0, 0, 0], ["Zn", "4c", 0, 0.5402, 0.25], ["Te", "4c", 0, 0.9419, 0.25], ["Te", "8f", 0, 0.377, 0.557]], "relaxed_in": "r²SCAN+rVV10", "starting_structure": "a measured one from the Crystallography Open Database"}, "notes_on_the_results": {"notes": ["At long range the share is 16.3%, the inverse of the electronic permittivity, which by perturbation theory in r²SCAN is 6.13, the mean of the principal values 4.80, 6.79 and 6.80.", "In exact theory, taking an electron out of the highest filled level costs just that level's depth. A solid's bands are too spread out to show whether a hybrid obeys this, so it is asked of the function. In a cell of 36 atoms, with 0.32 eV added for the hole's periodic images, taking the electron out cost 0.14 eV more than the depth at a share of 27%, and 0.02 eV more than the depth at a share of 36%. A straight line through those gives the tuned share, 37.8%. An error of a tenth in the images' term would move that by 2.4 points.", "Band gap in the tuned hybrid, without spin–orbit coupling: 2.61 eV, indirect, from Γ to the zone-boundary point k = (0, 1, 0). The least direct gap is 2.66 eV, at Γ. Here k is in the reciprocal axes of the conventional cell."]}, "run_times": {"this_calculation": ["Our DFT code, r²SCAN DFPT permittivity and Born charges with their ground state (12 atoms, 48 k-points, 768-point k-mesh for the field's response in a reduced basis): 4.0 min on 16 vCPUs (AMD EPYC).", "pydefect, image-charge correction: 1 s on 4 vCPUs (AMD EPYC).", "Our DFT code, PBE-based global hybrid single point with band energies (12 atoms, 24 k-points, bands at 3 k-points): 2.5 min on 16 vCPUs (Intel Xeon).", "Our DFT code, range-separated hybrid single point (12 atoms, 24 k-points): 99 s on 16 vCPUs (Intel Xeon)."]}}